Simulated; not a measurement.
{"formula": "Y2Pt3Ga5", "space_group": "Cmc2_1", "property": "orbital make-up of the electronic states", "method": {"name": "r²SCAN, with Löwdin's projections of the states", "program": "our DFT code", "known_error": "In our tests on 61 crystals, our DFT code and VASP agreed within 0.05 eV on a centre and 1 point on a share nine times in ten, but another choice of orbitals often changes a share by 10 to 60% of itself, and typically moves a centre by 0.1 eV, or by 0.3 for an early metal's d and 0.7 for a metal's p."}, "notes": ["Our DFT code projects the states on free atoms' orbitals, made orthogonal by Löwdin's method, and our own script averages over energy, so counts and shares are approximate.", "A shell's centre is the mean energy of the middle 80% of its filled states, over all its element's atoms, and its marks are the means around their 10% and 90% points. Its count includes its share of the bonds, so a formally empty shell has one too.", "Energies are from the Fermi level, and states are counted down to −12 eV, or −17 for Y 4d, Ga 4s and Ga 4p. A shell may have gaps between its marks, so its centre is a mean and needn't be a level. Weight in a distant band can pull a mark far out, and the centre too.", "Densities of states are of both spins, and are converged to about 5%, except beside narrow peaks and in dips. Those at the Fermi level are averaged over about 0.1 eV, so beside a steep edge they take in its tail.", "The rest of the states lies in shells that aren't named, such as most elements' outer s, or in no orbital, as between the atoms. Most metals' empty p shells aren't projected on, so their neighbours' counts and shares take in part of that weight.", "The d shell of Y is wide enough to take in part of the neighbours' states, so its weight in the filled states and at the Fermi level can be too high.", "These states are calculated without spin–orbit coupling, which would split Pt 5d."], "structure": {"cell": {"a": 4.327, "b": 24.654, "c": 6.728}, "sites": [["Y", "4a", 0, 0.0165, 0], ["Y", "4a", 0, 0.3252, 0.0219], ["Pt", "4a", 0, 0.1059, 0.732], ["Pt", "4a", 0, 0.2747, 0.5348], ["Pt", "4a", 0, 0.4472, 0.7838], ["Ga", "4a", 0, 0.1037, 0.3393], ["Ga", "4a", 0, 0.2058, 0.8304], ["Ga", "4a", 0, 0.2083, 0.2335], ["Ga", "4a", 0, 0.3775, 0.4879], ["Ga", "4a", 0, 0.4491, 0.1781]], "relaxed_in": "r²SCAN", "starting_structure": "a calculated one from the Alexandria database"}, "values": {"filled_shells": {"Y 4d": {"electrons_per_atom": 2.1, "centre_eV": -2.87, "lower_mark_eV": -7.2, "upper_mark_eV": -0.3}, "Pt 5d": {"electrons_per_atom": 8.9, "centre_eV": -3.77, "lower_mark_eV": -5.4, "upper_mark_eV": -2.2}, "Ga 4s": {"electrons_per_atom": 1.1, "centre_eV": -6.75, "lower_mark_eV": -9.4, "upper_mark_eV": -1.9}, "Ga 4p": {"electrons_per_atom": 2.1, "centre_eV": -3.44, "lower_mark_eV": -7.7, "upper_mark_eV": -0.5}}, "states_at_the_fermi_level_per_eV_per_atom": 0.4, "mean_states_per_eV_per_atom_in_ranges_from_the_fermi_level": {"−1.5 to 0 eV": 0.47, "−0.3 to 0 eV": 0.45, "0 to 0.3 eV": 0.39, "0 to 1.5 eV": 0.3}, "shares_at_the_fermi_level_percent": {"Ga 4p": 42, "Y 4d": 29, "Pt 5d": 16, "Ga 4s": 6, "the rest": 7}, "states_at_the_fermi_level_per_eV_per_atom_of_its_element": {"Y 4d": 0.58, "Pt 5d": 0.21, "Ga 4s": 0.05, "Ga 4p": 0.34}}, "ground_state": {"method": "r²SCAN", "program": "our DFT code", "energy_above_hull_meV_per_atom": 3, "magnetic_order": "none"}, "notes_on_the_results": {"notes": ["Within 1.5 eV of the Fermi level the density of states, per eV and atom and averaged over about 0.1 eV, is highest (0.53) at −0.80 eV. Within 1.5 eV of the Fermi level it is lowest (0.18) at the upper end of that range."]}, "run_times": {"this_property": ["Our DFT code, r²SCAN single point with density of states (20 atoms, 384 k-points, 2,560-point k-mesh for the density of states): 5.4 min on 16 vCPUs (AMD EPYC)."]}}